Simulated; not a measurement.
{"formula": "Mg2SnGeP4", "space_group": "I-4", "property": "quasiparticle band gap", "method": {"name": "G₀W₀ from r²SCAN, without phonons or spin–orbit coupling, but for the values that name the coupling", "program": "dft", "known_error": "In our tests on 16 semiconductors with heavy atoms, none an oxide, G₀W₀ from r²SCAN missed the measured band gap by 0.2 eV on average without spin–orbit coupling, and by 0.13 with it."}, "notes": ["For the gap with spin–orbit coupling, each band edge is moved as the coupling moves it in r²SCAN.", "The DFT code gives the quasiparticle levels, and our own scripts extrapolate them in plane waves and k-points and interpolate them onto a denser mesh of k-points.", "Coordinates of k are in the reciprocal axes of the conventional cell."], "structure": {"cell": {"a": 5.827, "c": 11.085}, "sites": [["Mg", "2a", 0, 0, 0], ["Mg", "2c", 0, 0.5, 0.25], ["Sn", "2b", 0, 0, 0.5], ["Ge", "2d", 0, 0.5, 0.75], ["P", "8g", 0.2329, 0.2652, 0.6309]], "relaxed_in": "r²SCAN", "starting_structure": "a calculated one from the Open Quantum Materials Database"}, "values": {"band_gap_eV": 2.47, "gap_type": "direct", "valence_top_at": "Γ", "conduction_bottom_at": "Γ", "least_direct_gap_eV": 2.47, "numerical_error_eV": 0.06, "quasiparticle_weight_at_valence_top": 0.76, "quasiparticle_weight_at_conduction_bottom": 0.79, "gap_between_the_same_states_in_r²SCAN_eV": 1.9, "gap_between_the_same_states_with_bare_exchange_eV": 7.0, "band_gap_with_spin_orbit_eV": 2.46, "least_direct_gap_with_spin_orbit_eV": 2.46}, "ground_state": {"method": "r²SCAN", "program": "dft", "energy_above_hull_meV_per_atom": 7, "band_gap_eV": 1.88, "band_gap_with_spin_orbit_eV": 1.87, "magnetic_order": "none"}, "notes_on_the_results": {"notes": ["In r²SCAN the conduction-band bottom lies elsewhere, at a point near k = (0.02, 0.14, 1). G₀W₀ puts the band there 0.08 eV above its own bottom.", "On 64 k-points, with the screening and the empty bands cut off at 100 eV, G₀W₀'s gap is an unconverged 2.29 eV. Extrapolating the mesh, from 32 and 64 points, changes that by +0.01 eV. Extrapolating the basis, by runs with harder PAW files and cutoffs of up to 260 eV on a coarser mesh, and by a remainder that is fitted to higher cutoffs in small cells, changes it by +0.16 eV. The numerical error is about ±0.06 eV, mostly from the basis.", "Spin–orbit coupling changes r²SCAN's gap by under 0.02 eV."]}, "run_times": {"this_property": ["G₀W₀@r²SCAN quasiparticle energies with their ground state, 6 runs (8 atoms): from 10 s (4 k-points, 461 bands, 100 eV screening cutoff) to 2.0 min (4 k-points, 1,829 bands, 260 eV screening cutoff) on 4 vCPUs (Intel Xeon), summing to 4.4 min.", "G₀W₀@r²SCAN quasiparticle energies with their ground state (8 atoms, 4×4×4 k-mesh, 461 bands, 100 eV screening cutoff): 34 s on 16 vCPUs (Intel Xeon).", "r²SCAN single point with band energies, 3 runs (8 atoms, 4×4×4 k-mesh): from 5 s (bands at 5 k-points) to 12 s (bands at 6 k-points) on 4 vCPUs (Intel Xeon), summing to 23 s.", "r²SCAN+SOC single point with band energies (8 atoms, 4×4×4 k-mesh, with a search for the band edges over many further k-points): 3 s on one H100 GPU.", "Together these used 28 vCPU-minutes and 3 s of an H100."]}}